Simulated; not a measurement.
{"formula": "BaYMn2S5", "space_group": "P4/mmm", "property": "orbital make-up of the electronic states", "method": {"name": "r²SCAN, with Löwdin's projections of the states", "program": "our DFT code", "known_error": "In our tests on 61 crystals, our DFT code and VASP agreed within 0.05 eV on a centre and 1 point on a share nine times in ten, but another choice of orbitals often changes a share by 10 to 60% of itself, and typically moves a centre by 0.1 eV, or by 0.3 for an early metal's d and 0.7 for a metal's p."}, "notes": ["Our DFT code projects the states on free atoms' orbitals, made orthogonal by Löwdin's method, and our own script averages over energy, so counts and shares are approximate.", "A shell's centre is the mean energy of the middle 80% of its filled states, over all its element's atoms, and its marks are the means around their 10% and 90% points. Its count includes its share of the bonds, so a formally empty shell has one too.", "Energies are from the Fermi level, and states are counted down to −12 eV, or −17 for Ba 5p, Y 4d and S 3p. A shell may have gaps between its marks, so its centre is a mean and needn't be a level. Weight in a distant band can pull a mark far out, and the centre too.", "Densities of states are of both spins, and are converged to about 5%, except beside narrow peaks and in dips. Those at the Fermi level are averaged over about 0.1 eV, so beside a steep edge they take in its tail.", "The rest of the states lies in shells that aren't named, such as most elements' outer s, or in no orbital, as between the atoms. Most metals' empty p shells aren't projected on, so their neighbours' counts and shares take in part of that weight.", "The empty d shell of Ba is projected on for the shares, and not for the counts.", "The d shells of Ba and Y are wide enough to take in part of the neighbours' states, so their weight in the filled states and at the Fermi level can be too high.", "These states are calculated without spin–orbit coupling, which would split Ba 5p.", "The remaining notes are on the crystal's structure and ground state.", "Without a U, r²SCAN can turn an insulating sulfide or selenide with moments into a metal, as r²SCAN did GaV₄S₈ in our tests, though most such metals had no gap in HSE06 either.", "r²SCAN can give a metal moments that are too large, or that the real one lacks, and can choose the wrong order."], "structure": {"cell": {"a": 4.685, "c": 9.084}, "sites": [["Ba", "1a", 0, 0, 0], ["Y", "1b", 0, 0, 0.5], ["Mn", "2h", 0.5, 0.5, 0.2587], ["S", "1c", 0.5, 0.5, 0], ["S", "4i", 0, 0.5, 0.314]], "relaxed_in": "r²SCAN", "starting_structure": "a calculated one from the Open Quantum Materials Database"}, "values": {"filled_shells": {"Ba 5p": {"electrons_per_atom": 6.0, "centre_eV": -13.44, "lower_mark_eV": -14.0, "upper_mark_eV": -12.6}, "Y 4d": {"electrons_per_atom": 1.7, "centre_eV": null, "lower_mark_eV": null, "upper_mark_eV": -1.3}, "Mn 3d": {"electrons_per_atom": 5.3, "centre_eV": -3.24, "lower_mark_eV": -4.8, "upper_mark_eV": -1.2}, "S 3p": {"electrons_per_atom": 5.0, "centre_eV": -3.05, "lower_mark_eV": -5.0, "upper_mark_eV": -1.1}}, "states_at_the_fermi_level_per_eV_per_atom": 0.091, "mean_states_per_eV_per_atom_in_ranges_from_the_fermi_level": {"−1.5 to 0 eV": 0.52, "−0.3 to 0 eV": 0.12, "0 to 0.3 eV": 0.083, "0 to 1.5 eV": 0.089}, "shares_at_the_fermi_level_percent": {"S 3p": 55, "Mn 3d": 34, "Y 4d": 1, "Ba 5d": 1, "the rest": 9}, "states_at_the_fermi_level_per_eV_per_atom_of_its_element": {"Ba 5d": 0.008, "Y 4d": 0.01, "Mn 3d": 0.14, "S 3p": 0.09}}, "ground_state": {"method": "r²SCAN", "program": "our DFT code", "energy_above_hull_meV_per_atom": 69, "magnetic_order": "antiferromagnetic"}, "notes_on_the_results": {"notes": ["Part of Y 4d lies far down, among the s bands, which pull its lower mark down to −12.8 eV, and can pull its centre too, which comes out at −4.37 eV, so neither is given as a value.", "Within 1.5 eV of the Fermi level the density of states, per eV and atom and averaged over about 0.1 eV, is highest (1.11) at −1.30 eV. It stays above half of that from −2.58 to −0.83 eV, which reaches beyond those 1.5 eV. Within 1.5 eV of the Fermi level it is lowest (0.054) at +0.95 eV."]}, "run_times": {"this_property": ["Our DFT code, r²SCAN single point with density of states, 2 runs (9 atoms, 256 k-points, 1,568-point k-mesh for the density of states, spin-polarised): 41 to 62 s each on 16 vCPUs (AMD EPYC).", "Of these, the runs added for the analysis of the shells (methods run: r²SCAN) used 17 vCPU-minutes.", "Of these, the runs added for the analysis of the Fermi level (methods run: r²SCAN) used 11 vCPU-minutes.", "A calculation may also rest on runs that weren't added for it."]}}